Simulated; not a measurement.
{"formula": "RbCaZrF7", "space_group": "Cmcm", "property": "relaxed structure and formation energy", "method": {"name": "r²SCAN", "program": "dft", "known_error": "On oxides and halides in our tests, it missed measured formation enthalpies by 0.07 eV per atom and volumes by 1% on average. Its competing phases and elements may have used any of our builds. Put on one zero, their energies agreed within 0.13 meV per atom in nine of ten, but about one magnetic run in fifty ended in another state."}, "notes": ["A learned potential took the relaxation's first steps, and DFT finished it. No distortion of lower symmetry was looked for, except any that an order of spins or orbitals brings, so the crystal may be unstable against one.", "The hull is built from a list of measured and predicted phases of these elements, in the same method. Most of those were relaxed by a learned potential and then loosely by DFT, which in a few left the potential's cell as it was.", "In our tests the cohesive energies of 22 transition metals missed by 0.4 eV per atom on average, and a compound carries its elements' errors in proportion.", "A label such as F1 counts that element's sites, in the structure's order.", "The formation energy is relative to bcc Rb, fcc Ca, ω-Zr (lower in r²SCAN than its usual form) and F₂ molecules.", "Our list of phases has no other structure of this formula, so none was compared.", "The relaxed crystal is itself among the listed phases, one from the Materials Project.", "The gap of a halide in r²SCAN is typically 25 to 35% too narrow, by our tests."], "structure": {"cell": {"a": 6.884, "b": 11.13, "c": 8.542}, "sites": [["Rb", "4a", 0, 0, 0], ["Ca", "4c", 0, 0.3097, 0.25], ["Zr", "4c", 0, 0.6958, 0.25], ["F", "4c", 0, 0.5123, 0.25], ["F", "8f", 0, 0.2938, 0.5134], ["F", "8g", 0.1759, 0.8505, 0.25], ["F", "8g", 0.2068, 0.1435, 0.25]], "relaxed_in": "r²SCAN", "before_relaxation": {"source": "a calculated one from the Materials Project", "space_group": "Cmcm", "cell": {"a": 6.992, "b": 11.366, "c": 8.662}, "sites": [["Rb", "4a", 0, 0, 0], ["Ca", "4c", 0, 0.3094, 0.25], ["Zr", "4c", 0, 0.6928, 0.25], ["F", "4c", 0, 0.5103, 0.25], ["F", "8f", 0, 0.3, 0.5129], ["F", "8g", 0.1752, 0.8468, 0.25], ["F", "8g", 0.2064, 0.1425, 0.25]]}}, "values": {"formation_energy_eV_per_atom": -3.963, "energy_above_hull_meV_per_atom": 0, "cohesive_energy_eV_per_atom": 5.43, "band_gap_eV": 6.87, "gap_is_direct": true, "least_direct_gap_eV": 6.87, "density_g_per_cm3": 3.55, "volume_Å3_per_atom": 16.36, "magnetic_order": "none", "dimensions_of_bonding": 3, "is_polar": false, "nearest_neighbours_Å": {"Zr–F": 2.02, "Ca–F": 2.26, "Rb–F": 2.97}, "neighbours": {"Rb": "10 F (4 at 2.97, 4 at 3.02 and 2 at 3.27 Å)", "Ca": "7 F (3 at 2.26, 2 at 2.28 and 2 at 2.33 Å) [CaF₇ pentagonal bipyramid]", "Zr": "7 F at 2.02 to 2.11 Å [ZrF₇ pentagonal bipyramid]", "F1": "1 Zr at 2.04 Å and 1 Ca at 2.26 Å", "F2": "1 Zr at 2.02 Å, 1 Ca at 2.26 Å and 1 Rb at 3.27 Å", "F3 and F4": "1 Zr at 2.10 to 2.11 Å, 1 Ca at 2.28 to 2.33 Å and 2 Rb at 2.97 to 3.02 Å"}, "shortest_distances_of_other_pairs_Å": {"Ca–Zr": 3.67}, "lowest_mixture_of_other_formulas": [{"formula": "RbZrF5", "space_group": "P-1", "share_of_atoms": 0.7, "formation_energy_eV_per_atom": -3.841, "structure_is_from": "the Materials Project"}, {"formula": "CaF2", "space_group": "Fm-3m", "share_of_atoms": 0.3, "formation_energy_eV_per_atom": -4.245, "structure_is_from": "the Materials Project"}], "energy_above_that_mixture_meV_per_atom": -1}, "notes_on_the_results": {"notes": ["Through its 7 F, Ca shares edges with 2 Zr, and corners with 3 Zr. Through its 7 F, Zr shares edges with 2 Ca, and corners with 3 Ca. That count leaves out Rb.", "No moments survive from a start with parallel spins.", "The band gap is direct, at the zone-boundary point k = (0, 1, 0). Here k is in the reciprocal axes of the conventional cell."]}, "run_times": {"relaxation_and_ground_state": ["The learned potential PET-MAD, first guess at the structure, which DFT may not use (20 atoms): 16 s on 4 vCPUs (AMD EPYC).", "r²SCAN single point, 2 runs (20 atoms): 11 s (36 k-points, spin-polarised) and 22 s (144 k-points) on 4 vCPUs (AMD EPYC).", "r²SCAN relaxation (20 atoms, 36 k-points, 5 steps): 8 s on 16 vCPUs (AMD EPYC).", "r²SCAN single point with band energies (20 atoms, 36 k-points, bands at 47 k-points): 8 s on 16 vCPUs (AMD EPYC).", "r²SCAN single point with band energies (20 atoms, 36 k-points, bands at 4 k-points): 10 s on 4 vCPUs (AMD EPYC).", "Together these used 8.2 vCPU-minutes."]}}